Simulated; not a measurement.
{"formula": "C4H10O", "space_group": "P1", "property": "orbital make-up of the electronic states", "method": {"name": "r²SCAN+rVV10, with Löwdin's projections of the states", "program": "our DFT code", "known_error": "In our tests on 61 crystals, our DFT code and VASP agreed within 0.05 eV on a centre and 1 point on a share nine times in ten, but another choice of orbitals often changes a share by 10 to 60% of itself, and typically moves a centre by 0.1 eV, or by 0.3 for an early metal's d and 0.7 for a metal's p."}, "notes": ["Our DFT code projects the states on free atoms' orbitals, made orthogonal by Löwdin's method, and our own script averages over energy, so counts and shares are approximate.", "A shell's centre is the mean energy of the middle 80% of its filled states, over all its element's atoms, and its marks are the means around their 10% and 90% points. Its count includes its share of the bonds, so a formally empty shell has one too.", "What a shell has below the lowest energy that is counted, as in the 2s bands of N, O and F, is left out, so its count can be short.", "Energies are from the valence-band top, and states are counted down to −12 eV. A shell may have gaps between its marks, so its centre is a mean and needn't be a level. Weight in a distant band can pull a mark far out, and the centre too.", "The shares of the highest filled and the lowest empty state are means over any states that are degenerate with them. Those within 0.3 eV can differ, since a flatter band nearby can outweigh that state.", "The rest of the states lies in shells that aren't named, such as most elements' outer s, or in no orbital, as between the atoms.", "The remaining notes are on the crystal's structure and ground state.", "In a crystal of molecules, the gap in r²SCAN+rVV10 was typically 35 to 45% narrower than by G₀W₀ in our tests."], "caution": "The crystal's structure or ground state is in some doubt; see the notes after the results.", "structure": {"cell": {"a": 5.001, "b": 5.438, "c": 8.696, "alpha": 79.42, "beta": 73.99, "gamma": 78.22}, "sites": [["C", "1a", 0, 0, 0], ["C", "1a", 0.0037, 0.8915, 0.5266], ["C", "1a", 0.2325, 0.2605, 0.3584], ["C", "1a", 0.2644, 0.0186, 0.4765], ["C", "1a", 0.4917, 0.3872, 0.3143], ["C", "1a", 0.4833, 0.4641, 0.7807], ["C", "1a", 0.7307, 0.1032, 0.9463], ["C", "1a", 0.7567, 0.3469, 0.8285], ["H", "1a", -0.0421, 0.842, 0.4213], ["H", "1a", 0.0308, 0.7189, 0.6114], ["H", "1a", 0.0631, 0.1502, 0.0443], ["H", "1a", 0.0456, 0.3927, 0.4097], ["H", "1a", 0.1714, 0.9422, 0.8969], ["H", "1a", 0.1975, 0.2144, 0.2487], ["H", "1a", 0.3116, 0.0617, 0.5836], ["H", "1a", 0.2999, 0.6552, 0.1739], ["H", "1a", 0.3155, 0.5118, 0.8869], ["H", "1a", 0.4478, 0.888, 0.4202], ["H", "1a", 0.4134, 0.3329, 0.7244], ["H", "1a", 0.5097, 0.4591, 0.4207], ["H", "1a", 0.5072, 0.637, 0.695], ["H", "1a", 0.558, 0.1415, 0.0523], ["H", "1a", 0.6809, 0.2477, 0.2784], ["H", "1a", 0.6768, 0.9598, 0.8912], ["H", "1a", 0.8199, 0.4827, 0.8849], ["H", "1a", 0.7979, 0.7271, 0.1384], ["H", "1a", 0.8187, 0.0181, 0.585], ["H", "1a", 0.9259, 0.3091, 0.7207], ["O", "1a", 0.4933, 0.588, 0.183], ["O", "1a", 0.9737, 0.7911, 0.1265]], "relaxed_in": "r²SCAN+rVV10", "starting_structure": "a measured one from the Crystallography Open Database"}, "values": {"filled_shells": {"C 2p": {"electrons_per_atom": 3.1, "centre_eV": -3.7, "lower_mark_eV": -7.1, "upper_mark_eV": -1.4}, "H 1s": {"electrons_per_atom": 0.7, "centre_eV": -4.06, "lower_mark_eV": -9.2, "upper_mark_eV": -1.3}, "O 2p": {"electrons_per_atom": 4.8, "centre_eV": -3.01, "lower_mark_eV": -7.6, "upper_mark_eV": -0.1}}, "shares_within_0.3_eV_of_the_valence_band_top_percent": {"O 2p": 71, "H 1s": 16, "C 2p": 11, "the rest": 2}, "shares_within_0.3_eV_of_the_conduction_band_bottom_percent": {"H 1s": 40, "C 2p": 21, "O 2p": 1, "the rest": 38}, "shares_of_the_highest_filled_state_percent": {"O 2p": 70, "H 1s": 18, "C 2p": 11, "the rest": 1}, "shares_of_the_lowest_empty_state_percent": {"H 1s": 39, "C 2p": 24, "the rest": 38}}, "ground_state": {"method": "r²SCAN+rVV10", "program": "our DFT code", "energy_above_hull_meV_per_atom": 75, "magnetic_order": "none"}, "notes_on_the_results": {"notes": ["The remaining notes are on the crystal's structure and ground state.", "Its volume ends 8% smaller than in the measured structure from which it began. The calculation leaves out thermal and zero-point expansion.", "Another structure of this formula, in space group P-1, made of separate C₄H₁₀O molecules whose atoms are bonded differently, lies 18 meV per atom below the crystal."]}, "run_times": {"this_property": ["Our DFT code, r²SCAN+rVV10 single point with density of states (30 atoms, 90 k-points, 924-point k-mesh for the density of states): 63 s on 16 vCPUs (AMD EPYC)."]}}